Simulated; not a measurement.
{"formula": "GaSe2", "space_group": "P-1", "property": "effective masses", "method": {"name": "r²SCAN+rVV10 without spin–orbit coupling or phonons, as the bare bands' conductivity masses, averaged over each edge's carriers at 300 K", "program": "The DFT code and BoltzTraP2 26.3.1", "known_error": "In our tests against HSE06 with spin–orbit coupling, r²SCAN's mean masses were 8% off for the electrons of 12 semiconductors and 13% off for the holes of nine, which were mostly too light."}, "notes": ["A carrier's mass is the harmonic mean over directions.", "The distance to the next band is the least at one k-point, among the states within 0.1 eV of the edge.", "Coordinates of k are in the reciprocal axes of the conventional cell."], "caution": "The crystal's structure or ground state is in some doubt; see the notes after the results.", "values": {"electron_mass_mₑ": 0.5, "electron_masses_by_direction_mₑ": {"at 4° from the normal to the bc plane": 0.26, "at 15° from [01−1]": 0.78, "at 8° from [011]": 1.1}, "electron_mass_within_layers_mₑ": 0.43, "electron_density_of_states_mass_mₑ": 1.5, "effective_density_of_conduction_states_at_300_K_per_cm3": 4.7e+19, "conduction_bottom_at": "near k = (0, 0.08, −0.01)", "distance_to_the_next_conduction_band_eV": 0.35, "hole_mass_mₑ": 2.3, "hole_masses_by_direction_mₑ": {"at 31° from the normal to the bc plane": 1.2, "at 18° from [1−10]": 2.8, "at 5° from c": 8.8}, "hole_mass_within_layers_mₑ": 1.9, "hole_density_of_states_mass_mₑ": 5.1, "effective_density_of_valence_states_at_300_K_per_cm3": 2.8e+20, "valence_top_at": "near k = (0.08, −0.53, 0.4)", "distance_to_the_next_valence_band_eV": 0.96}, "structure": {"cell": {"a": 3.828, "b": 6.306, "c": 7.015, "alpha": 109.19, "beta": 90.65, "gamma": 91.36}, "sites": [["Ga", "2i", 0.2298, 0.3238, 0.3395], ["Se", "2i", 0.1189, 0.1734, -0.0078], ["Se", "2i", 0.2711, 0.7396, 0.4638]], "relaxed_in": "r²SCAN+rVV10", "starting_structure": "a calculated one from the Alexandria database"}, "ground_state": {"method": "r²SCAN+rVV10", "program": "dft", "energy_above_hull_meV_per_atom": 105, "magnetic_order": "none"}, "notes_on_the_results": {"notes": ["The remaining notes are on the crystal's structure and ground state.", "At its size, the gap in r²SCAN+rVV10 is typically 20 to 40% too narrow, by our tests, and can be under half the real one."]}, "run_times": {"this_property": ["r²SCAN+rVV10 single point with band energies, 5 runs (6 atoms, 60 k-points): from 6 s (bands at 268 k-points) to 13 s (bands at 320 k-points) on 16 vCPUs (AMD EPYC), summing to 42 s.", "r²SCAN+rVV10 single point with band energies (6 atoms, 60 k-points, bands at 2 k-points): 10 s on 4 vCPUs (AMD EPYC).", "BoltzTraP2, band interpolation and Boltzmann transport (6 atoms, 3 bands, 672 irreducible k-points): 11 s on 4 vCPUs (Intel Xeon).", "Together these used 13 vCPU-minutes."]}}